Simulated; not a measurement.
{"formula": "Mg2ZnSi2", "space_group": "P-1", "property": "relaxed structure and formation energy", "method": {"name": "r²SCAN", "program": "dft", "known_error": "On alloys and other crystals with few anions or none in our tests, it missed measured formation enthalpies by 0.05 eV per atom and volumes by 1.5% on average. Its competing phases and elements may have used any of our builds. Put on one zero, their energies agreed within 0.13 meV per atom in nine of ten, but about one magnetic run in fifty ended in another state."}, "notes": ["The hull is built from a list of measured and predicted phases of these elements, in the same method. Most of those were relaxed by a learned potential and then loosely by DFT, which in a few left the potential's cell as it was.", "The states at the Fermi level are averaged over about 0.1 eV.", "A label such as Mg1 counts that element's sites, in the structure's order.", "The formation energy is relative to hcp Mg, hcp Zn and diamond Si.", "Our list of phases has no other structure of this formula, so none was compared."], "values": {"formation_energy_eV_per_atom": -0.03, "energy_above_hull_meV_per_atom": 111, "cohesive_energy_eV_per_atom": 2.88, "band_gap_eV": 0.0, "states_at_fermi_level_per_eV_per_atom": 0.18, "unenhanced_sommerfeld_coefficient_mJ_per_K2_per_mol_of_atoms": 0.41, "density_g_per_cm3": 3.17, "volume_Å3_per_atom": 17.82, "magnetic_order": "none", "dimensions_of_bonding": 3, "is_polar": false, "nearest_neighbours_Å": {"Si–Si": 2.36, "Zn–Si": 2.47, "Mg–Si": 2.71}, "neighbours": {"Mg1": "5 Si at 2.71 to 2.95 Å, 1 Zn at 3.17 Å and 6 Mg at 3.18 to 3.43 Å [1 more Si at 3.44 Å]", "Mg2": "6 Si at 2.76 to 3.35 Å, 4 Zn at 2.94 to 3.16 Å and 3 Mg (1 at 3.18, 1 at 3.32 and 1 at 3.41 Å) [1 more Si at 3.49 Å]", "Zn": "4 Si at 2.47 to 2.64 Å, 1 Zn at 2.71 Å and 5 Mg at 2.94 to 3.17 Å", "Si1": "1 Si at 2.36 Å, 3 Zn (1 at 2.48, 1 at 2.49 and 1 at 2.64 Å) and 4 Mg at 2.72 to 3.11 Å [1 more Mg at 3.35 Å]", "Si2": "1 Si at 2.43 Å, 1 Zn at 2.47 Å and 6 Mg at 2.71 to 2.95 Å [1 more Mg at 3.44 Å]"}, "lowest_mixture_of_other_formulas": [{"formula": "Mg2Si", "space_group": "Fm-3m", "share_of_atoms": 0.45, "formation_energy_eV_per_atom": -0.204, "structure_is_from": "the Materials Project"}, {"formula": "MgZn2", "space_group": "P6_3/mmc", "share_of_atoms": 0.3, "formation_energy_eV_per_atom": -0.165, "structure_is_from": "the Materials Project"}, {"formula": "Si", "share_of_atoms": 0.25}], "energy_above_that_mixture_meV_per_atom": 111}, "structure": {"cell": {"a": 4.227, "b": 5.501, "c": 8.215, "alpha": 87.37, "beta": 80.41, "gamma": 71.1}, "sites": [["Mg", "2i", 0.135, 0.2025, 0.088], ["Mg", "2i", 0.2961, 0.1689, 0.6962], ["Zn", "2i", 0.3827, 0.4279, 0.3728], ["Si", "2i", 0.0321, 0.8109, 0.578], ["Si", "2i", 0.3494, 0.6589, 0.1075]], "relaxed_in": "r²SCAN", "before_relaxation": {"source": "a calculated one from the Alexandria database", "space_group": "P-1", "cell": {"a": 4.273, "b": 5.505, "c": 8.308, "alpha": 87.58, "beta": 79.65, "gamma": 70.52}, "sites": [["Mg", "2i", 0.1285, 0.2065, 0.0891], ["Mg", "2i", 0.3028, 0.1655, 0.6963], ["Zn", "2i", 0.3843, 0.424, 0.3695], ["Si", "2i", 0.0342, 0.8103, 0.5763], ["Si", "2i", 0.3487, 0.6609, 0.1079]]}}, "notes_on_the_results": {"notes": ["DFT reaches this structure both by itself and after a learned potential has taken the relaxation's first steps. No distortion of lower symmetry was looked for, except any that an order of spins or orbitals brings, so the crystal may be unstable against one.", "No moments survive from a start with parallel spins.", "Its electrons could fill whole bands, but these overlap the next by at least 1.37 eV."]}, "run_times": {"relaxation_and_ground_state": ["The learned potential PET-MAD, first guess at the structure, which DFT may not use (10 atoms): 16 s on 4 vCPUs (AMD EPYC).", "r²SCAN single point, 2 runs (10 atoms, 60 k-points, spin-polarised): 16 to 24 s each on 4 vCPUs (Intel Xeon).", "r²SCAN single point, 3 runs (10 atoms): from 5 s (196 k-points, spin-polarised, light settings) to 15 s (540 k-points) on 16 vCPUs, summing to 27 s.", "r²SCAN relaxation, 4 runs (10 atoms): from 10 s (96 k-points, 5 steps) to 37 s (224 k-points, 9 steps) on 16 vCPUs (Intel Xeon), summing to 94 s.", "r²SCAN single point with band energies (10 atoms, 252 k-points, bands at 706 k-points): 11 s on 16 vCPUs (AMD EPYC).", "Together these used 39 vCPU-minutes."]}}